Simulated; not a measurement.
{"formula": "BaPdInSn2", "space_group": "I4mm", "property": "Bader charges", "method": {"name": "r²SCAN, with Bader's analysis of the density", "program": "our DFT code", "known_error": "In our tests on over 100 crystals, our DFT code's and VASP's mean charges of an element differed by 0.01 e in the median, and by about 0.3 e at most, in perchlorates, where our DFT code's match a calculation with all the electrons."}, "notes": ["A Bader charge is not an oxidation state: in a salt it's usually smaller, and in an alloy it also counts how the atoms share the space.", "Our own script averages the atoms' charges, and gives any maximum of the density on a bond between two like atoms of a non-metal or metalloid to those atoms.", "Electrons between the atoms, as in an electride, count as an atom's unless the density has a maximum there.", "The values leave out spin–orbit coupling."], "structure": {"cell": {"a": 4.901, "c": 11.351}, "sites": [["Ba", "2a", 0, 0, 0], ["Pd", "2a", 0, 0, 0.3531], ["In", "2a", 0, 0, 0.5892], ["Sn", "4b", 0, 0.5, 0.2527]], "relaxed_in": "r²SCAN", "starting_structure": "a calculated one from the Open Quantum Materials Database"}, "values": {"mean_charges_e": {"Ba": 1.25, "Pd": -0.89, "In": -0.09, "Sn": -0.13}, "mean_basin_volumes_Å3": {"Ba": 27.9, "Pd": 24.8, "In": 27.1, "Sn": 28.3}}, "ground_state": {"method": "r²SCAN", "program": "our DFT code", "energy_above_hull_meV_per_atom": 9, "magnetic_order": "none"}, "run_times": {"this_property": ["Our DFT code, r²SCAN single point with Bader charges (5 atoms, 600 k-points): 19 s on 4 vCPUs (AMD EPYC)."]}}